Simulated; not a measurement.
{"material": "amorphous SiO₂/largely crystalline HfO₂ with an oxide layer of 50% Ba and 50% Ca", "family": "dipole layers between amorphous silica and largely crystalline hafnia", "design": {"dopant": "Ca", "codopant": "Ba", "share": 50}, "added_cations_1e14_per_cm2": {"Ba": 3.63, "Ca": 3.63}, "method": "Learned potentials made this structure. NEP89 quenched the two films, and PET-MAD relaxed them, and then, with every mass set to 25 u, melted the middle of the stack at 5000 K, held it at 3200 K for 4.5 ps, cooled it to 1400 K in 9 ps and then to 100 K, and relaxed it. r²SCAN at 500 eV (PAW, Γ point, dipole correction) then relaxed it for up to 12 steps, towards 0.12 eV/Å. Atoms tagged 0 stayed where the potentials put them, and those tagged 2 moved as one body. The undoped stacks' and crystalline oxides' values were calculated beforehand in the DFT code, with the same PAW files. A threshold shift is the vacuum step of a blank, which is the same stack with a layer of HfO₂, less this stack's.", "check_against_measurements": "This method missed its check: for six elements, differences between mean shifts were 0.32 V off, where 0.25 was allowed and predicting no change gives 0.44. That supports a large change's direction, and not its size. The other quantities are unchecked. No measured shift was compared for Ba. No measured shift was compared for Ca.", "limits": "There is no silicon channel, gate metal or fixed charge, and the layer was put at the interface by hand. The potentials have no explicit long-range electrostatics. PET-MAD's energies favour large dipoles more than r²SCAN's do, so it probably exaggerates differences between layers. The slab's free faces can set its gap. The melt's height is fixed by an assumed volume for each oxide, which the added thickness mostly repeats.", "note": "This is one small glass. Its step scatters from glass to glass by 0.6 to 1.2 V, depending on the layer, so only the mean of many is a prediction. A state's shares are as the DFT code divides it among the atoms, and another division would give other shares.", "zero_of_the_shifts": "The blank only adds HfO₂ to HfO₂, which should shift nothing, yet its vacuum step lies 0.26 ± 0.05 V from that of the stack with no layer, for an unknown cause. So the zero of these shifts is unsure by about that much, and those from the blank were mostly more negative than the measured ones.", "threshold_shift_of_all_cells_V": {"mean": -1.093, "standard_error": 0.077, "cells": 128, "mean_from_the_stack_with_no_layer": -0.828}, "r2SCAN": {"vacuum_step_hafnia_less_silica_eV": -0.5, "slab_gap_eV": 4.129, "highest_filled_state_shares": {"O": 0.95, "Si": 0.01, "Hf": 0.02, "Ba": 0.01, "Ca": 0.01}, "lowest_empty_state_shares": {"O": 0.61, "Si": 0.1, "Hf": 0.15, "Ba": 0.09, "Ca": 0.05}, "threshold_shift_V": -0.922, "largest_force_left_eV_per_angstrom": 0.092, "dopants": {"Ba": {"effective_coordination_number": 4.6, "oxygen_bond_angstrom": 2.633, "share_of_its_oxygens_on_Si": 0.73, "share_of_its_oxygens_on_Hf": 0.33}, "Ca": {"effective_coordination_number": 4.76, "oxygen_bond_angstrom": 2.293, "share_of_its_oxygens_on_Si": 0.29, "share_of_its_oxygens_on_Hf": 0.82}}, "Si_O_Si_bridges": 43, "oxygens_on_one_Si": 10, "O_O_bonds": 0}, "structure_from_the_learned_potentials": {"cell_angstrom": [10.5, 10.5, 29.0], "elements": "O O Si O O O O O O Si Si O Si Si Si O O O Si O O O Si O O O Si Si O O Si O O O Si O Si O O Si O O O O O Si O Si O Si Si O O Si Si Si O O O O O Si O O O O Si Si O O O O Hf Hf O Hf O O Hf O Hf O O Hf Hf O Hf O Hf O O O O O O Hf O O O O O Hf O Hf O O Hf Hf O O Hf O O O O O O O O O Hf O O O O Hf O O Hf Hf Hf O O Hf O Hf Hf O O O O O Hf O O O O Ba O O Ba Ca O Ba Ba Ca O Ca Ca O", "tags": "1000010001111101010001000001111010010001110111011001110010010001001010101112121211112221212222111111221111212121222121221211221211112222222211221111111111111111", "positions_angstrom": [[4.997, 4.359, 10.015], [2.27, 1.735, 8.264], [4.449, 5.534, 6.067], [8.019, 7.15, 5.074], [8.524, 3.012, 6.299], [9.432, 4.07, 12.326], [5.318, 6.712, 5.326], [0.569, 9.319, 8.514], [6.514, 10.289, 7.564], [2.901, 0.746, 9.417], [2.783, 7.999, 11.818], [4.313, 8.488, 11.62], [2.582, 5.741, 13.4], [1.546, 0.212, 12.044], [6.81, 8.898, 8.382], [6.944, 1.44, 16.003], [5.598, 1.404, 5.702], [8.333, 9.049, 9.012], [6.651, 0.181, 5.966], [6.735, 7.722, 7.272], [9.37, 0.597, 7.718], [2.949, 0.756, 12.711], [8.494, 4.187, 7.411], [1.124, 5.967, 8.19], [9.398, 8.479, 6.765], [2.342, 7.92, 7.043], [1.857, 1.486, 6.677], [10.05, 5.506, 12.202], [4.208, 1.052, 10.32], [2.779, 7.376, 13.353], [8.076, 2.705, 16.199], [7.057, 4.287, 8.112], [3.371, 3.002, 11.714], [2.818, 5.676, 5.973], [5.484, 4.293, 8.456], [0.969, 5.56, 13.09], [4.62, 2.615, 6.199], [8.17, 0.663, 5.53], [8.886, 5.684, 6.995], [5.835, 8.184, 11.139], [1.616, 9.102, 11.998], [6.436, 6.659, 11.357], [1.88, 10.378, 6.445], [7.0, 8.777, 12.184], [0.05, 5.824, 10.644], [1.424, 5.976, 9.786], [4.791, 5.529, 7.662], [3.647, 4.371, 10.912], [5.833, 8.679, 9.62], [1.972, 9.331, 7.678], [1.638, 6.504, 6.723], [8.991, 6.744, 12.666], [0.206, 0.808, 12.645], [7.372, 7.163, 12.652], [9.27, 1.555, 6.395], [6.573, 7.714, 5.652], [2.294, 7.178, 10.477], [0.367, 1.914, 6.118], [4.869, 4.063, 5.467], [5.483, 1.669, 12.717], [4.868, 2.918, 7.801], [9.285, 6.987, 6.113], [3.149, 9.836, 8.67], [6.69, 6.77, 14.026], [9.59, 3.572, 8.439], [6.321, 9.27, 5.18], [4.149, 1.565, 11.901], [9.541, 9.507, 8.021], [1.652, 0.686, 10.467], [3.066, 2.214, 5.88], [2.315, 4.609, 9.994], [0.346, 6.641, 5.722], [4.928, 4.386, 19.704], [8.464, 4.11, 19.628], [6.665, 3.286, 19.96], [3.134, 0.698, 22.388], [6.634, 0.424, 20.31], [8.383, 9.79, 21.91], [4.889, 9.738, 19.875], [6.632, 7.385, 23.923], [8.273, 9.681, 19.746], [10.219, 3.127, 19.758], [10.131, 10.472, 20.121], [3.135, 9.998, 16.306], [10.133, 5.946, 22.4], [3.129, 4.572, 23.873], [8.387, 3.281, 23.496], [1.663, 10.017, 15.09], [4.885, 8.533, 23.494], [7.804, 10.257, 17.922], [1.385, 7.062, 22.107], [4.882, 1.817, 22.103], [4.884, 7.064, 22.105], [3.131, 9.822, 23.856], [1.056, 8.012, 18.83], [6.929, 9.766, 16.183], [3.154, 1.655, 16.353], [3.215, 7.994, 16.856], [6.613, 5.724, 20.254], [10.015, 7.043, 16.275], [10.132, 7.384, 23.922], [3.134, 5.945, 22.4], [1.957, 0.13, 18.017], [1.253, 4.327, 19.881], [4.756, 0.235, 18.13], [10.1, 5.685, 20.196], [6.633, 5.948, 22.397], [3.352, 1.73, 18.376], [10.137, 2.132, 23.916], [4.875, 5.996, 18.298], [8.384, 8.536, 23.495], [3.336, 8.472, 19.755], [8.388, 4.54, 21.917], [1.388, 1.816, 22.098], [1.379, 9.788, 21.909], [8.36, 2.905, 17.796], [6.636, 9.828, 23.866], [6.38, 8.454, 19.734], [4.889, 9.789, 21.91], [10.138, 4.574, 23.874], [1.496, 9.736, 19.73], [3.134, 2.128, 23.923], [8.724, 7.895, 19.017], [1.421, 5.489, 18.182], [4.879, 4.538, 21.917], [4.883, 3.281, 23.498], [8.331, 5.542, 18.088], [6.634, 4.575, 23.868], [2.944, 6.906, 18.541], [6.821, 6.898, 18.605], [10.154, 6.7, 18.202], [3.131, 5.702, 20.274], [8.382, 7.065, 22.106], [10.135, 0.697, 22.39], [6.633, 2.135, 23.919], [1.384, 8.532, 23.494], [6.633, 0.699, 22.391], [3.136, 7.382, 23.926], [10.133, 9.826, 23.865], [8.385, 1.816, 22.103], [4.99, 9.638, 15.455], [3.16, 0.538, 20.264], [1.386, 3.281, 23.496], [1.384, 4.537, 21.915], [6.669, 7.713, 16.728], [7.293, 3.995, 15.594], [4.841, 3.096, 18.071], [1.15, 2.22, 14.743], [9.324, 2.292, 15.283], [3.153, 5.079, 14.707], [0.022, 2.793, 10.334], [4.782, 7.324, 15.302], [3.592, 5.445, 12.109], [4.943, 3.139, 15.143], [8.014, 1.062, 13.272], [10.442, 8.685, 14.819], [2.916, 3.202, 19.679], [8.099, 6.04, 15.632], [6.603, 1.691, 18.418], [8.317, 9.537, 14.865]]}, "structure_after_r2SCAN": {"cell_angstrom": [10.5, 10.5, 29.0], "elements": "O O Si O O O O O O Si Si O Si Si Si O O O Si O O O Si O O O Si Si O O Si O O O Si O Si O O Si O O O O O Si O Si O Si Si O O Si Si Si O O O O O Si O O O O Si Si O O O O Hf Hf O Hf O O Hf O Hf O O Hf Hf O Hf O Hf O O O O O O Hf O O O O O Hf O Hf O O Hf Hf O O Hf O O O O O O O O O Hf O O O O Hf O O Hf Hf Hf O O Hf O Hf Hf O O O O O Hf O O O O Ba O O Ba Ca O Ba Ba Ca O Ca Ca O", "tags": "1000010001111101010001000001111010010001110111011001110010010001001010101112121211112221212222111111221111212121222121221211221211112222222211221111111111111111", "positions_angstrom": [[4.982, 4.329, 10.004], [2.27, 1.735, 8.264], [4.449, 5.534, 6.067], [8.019, 7.15, 5.074], [8.524, 3.012, 6.299], [9.426, 3.894, 12.292], [5.318, 6.712, 5.326], [0.569, 9.319, 8.514], [6.514, 10.289, 7.564], [2.945, 0.753, 9.403], [2.749, 7.917, 11.786], [4.295, 8.348, 11.586], [2.541, 5.649, 13.368], [1.639, 0.172, 12.047], [6.81, 8.898, 8.382], [6.936, 1.289, 15.882], [5.598, 1.404, 5.702], [8.333, 9.064, 9.014], [6.651, 0.181, 5.966], [6.735, 7.722, 7.272], [9.37, 0.597, 7.718], [3.083, 0.65, 12.67], [8.494, 4.187, 7.411], [1.124, 5.967, 8.19], [9.398, 8.479, 6.765], [2.342, 7.92, 7.043], [1.857, 1.486, 6.677], [10.02, 5.343, 12.17], [4.282, 1.064, 10.255], [2.675, 7.286, 13.312], [8.106, 2.513, 16.103], [7.057, 4.287, 8.112], [3.406, 2.938, 11.721], [2.818, 5.676, 5.973], [5.484, 4.293, 8.456], [0.941, 5.388, 13.058], [4.62, 2.615, 6.199], [8.17, 0.663, 5.53], [8.886, 5.684, 6.995], [5.817, 8.071, 11.107], [1.633, 9.069, 11.923], [6.406, 6.534, 11.25], [1.88, 10.378, 6.445], [6.978, 8.609, 12.174], [0.024, 5.68, 10.623], [1.398, 5.873, 9.782], [4.791, 5.529, 7.662], [3.634, 4.302, 10.898], [5.839, 8.662, 9.617], [1.972, 9.331, 7.678], [1.638, 6.504, 6.723], [8.94, 6.556, 12.605], [0.314, 0.833, 12.612], [7.325, 6.98, 12.585], [9.27, 1.555, 6.395], [6.573, 7.714, 5.652], [2.242, 7.09, 10.462], [0.367, 1.914, 6.118], [4.869, 4.063, 5.467], [5.58, 1.647, 12.64], [4.868, 2.918, 7.801], [9.285, 6.987, 6.113], [3.149, 9.836, 8.67], [6.621, 6.533, 13.93], [9.59, 3.572, 8.439], [6.321, 9.27, 5.18], [4.232, 1.517, 11.854], [9.541, 9.507, 8.021], [1.733, 0.685, 10.476], [3.066, 2.214, 5.88], [2.298, 4.508, 9.973], [0.346, 6.641, 5.722], [4.888, 4.233, 19.57], [8.417, 3.95, 19.518], [6.617, 3.122, 19.842], [3.083, 0.511, 22.26], [6.585, 0.254, 20.18], [8.333, 9.602, 21.782], [4.843, 9.576, 19.751], [6.582, 7.197, 23.795], [8.231, 9.518, 19.626], [10.177, 2.971, 19.636], [10.09, 10.305, 19.994], [3.126, 9.869, 16.16], [10.083, 5.758, 22.272], [3.079, 4.384, 23.745], [8.336, 3.094, 23.368], [1.68, 9.924, 14.927], [4.834, 8.345, 23.366], [7.784, 10.091, 17.796], [1.334, 6.874, 21.979], [4.832, 1.629, 21.975], [4.834, 6.876, 21.977], [3.081, 9.635, 23.728], [1.006, 7.859, 18.712], [6.91, 9.615, 16.061], [3.157, 1.523, 16.224], [3.171, 7.866, 16.736], [6.568, 5.556, 20.117], [9.972, 6.901, 16.191], [10.082, 7.196, 23.794], [3.083, 5.758, 22.272], [1.935, -0.03, 17.874], [1.215, 4.159, 19.754], [4.732, 0.071, 17.994], [10.052, 5.514, 20.069], [6.582, 5.761, 22.269], [3.329, 1.568, 18.246], [10.087, 1.944, 23.788], [4.83, 5.845, 18.157], [8.333, 8.348, 23.367], [3.289, 8.314, 19.618], [8.338, 4.353, 21.789], [1.337, 1.628, 21.97], [1.329, 9.6, 21.781], [8.318, 2.75, 17.697], [6.585, 9.64, 23.738], [6.324, 8.294, 19.588], [4.838, 9.601, 21.782], [10.088, 4.386, 23.746], [1.456, 9.584, 19.593], [3.083, 1.941, 23.795], [8.676, 7.724, 18.928], [1.371, 5.331, 18.049], [4.829, 4.35, 21.789], [4.832, 3.094, 23.37], [8.292, 5.38, 17.958], [6.584, 4.387, 23.74], [2.893, 6.756, 18.415], [6.789, 6.739, 18.484], [10.11, 6.536, 18.115], [3.081, 5.536, 20.136], [8.332, 6.877, 21.978], [10.085, 0.509, 22.262], [6.583, 1.947, 23.791], [1.333, 8.344, 23.366], [6.583, 0.511, 22.263], [3.086, 7.194, 23.798], [10.082, 9.638, 23.737], [8.334, 1.628, 21.975], [4.978, 9.478, 15.329], [3.124, 0.378, 20.13], [1.336, 3.093, 23.368], [1.333, 4.349, 21.787], [6.65, 7.559, 16.603], [7.393, 3.801, 15.416], [4.816, 2.944, 17.946], [1.194, 2.25, 14.686], [9.379, 2.034, 15.259], [3.135, 4.993, 14.669], [-0.015, 2.65, 10.314], [4.76, 7.166, 15.241], [3.561, 5.389, 12.079], [4.99, 3.042, 15.068], [8.088, 0.996, 13.195], [10.414, 8.626, 14.872], [2.871, 3.039, 19.536], [8.081, 5.887, 15.538], [6.569, 1.526, 18.302], [8.296, 9.392, 14.751]]}, "run_times": ["melt and quench of 2 cells with the learned potential PET-MAD, 64 runs (160 atoms): 1,966 to 6,242 s each on 4 vCPUs (AMD EPYC, Intel Xeon).", "r²SCAN relaxation, 128 runs (160 atoms): 118 to 1,112 s each on 16 vCPUs (AMD EPYC, Intel Xeon).", "HSE06 single point, 4 runs (160 atoms): 519 to 1,405 s each on 16 vCPUs (AMD EPYC, Intel Xeon)."]}